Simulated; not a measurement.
{"formula": "SrAl2O4", "space_group": "P2_1", "property": "electric field gradients and quadrupole couplings", "method": {"name": "r²SCAN", "program": "dft", "known_error": "In our tests on 74 crystals, 83 quadrupole couplings of various elements lay typically 10% from the measured ones, and within 25% four times in five, though small ones can be far off."}, "notes": ["The gradients are for atoms at rest. Vzz is the tensor's principal value of largest size. A coupling is the size of eQVzz/h, for the isotope's tabulated quadrupole moment Q (Stone, IAEA, INDC(NDS)-0833, 2021). A site's number counts its element's sites in the structure's order.", "The remaining notes are on the crystal's structure and ground state.", "The gap in r²SCAN is typically 20 to 30% too narrow, by our tests."], "caution": "Some of these results are doubtful; see the notes after them.", "structure": {"cell": {"a": 5.163, "b": 8.809, "c": 8.446, "beta": 93.5}, "sites": [["Sr", "2a", 0.1991, 0, 0.0302], ["Sr", "2a", 0.2515, 0.993, 0.4898], ["Al", "2a", 0.2001, 0.3229, 0.3199], ["Al", "2a", 0.2224, 0.3247, 0.7081], ["Al", "2a", 0.2711, 0.6547, 0.2001], ["Al", "2a", 0.2882, 0.6619, 0.8099], ["O", "2a", 0.0626, 0.1983, 0.8284], ["O", "2a", 0.0977, 0.8275, 0.7941], ["O", "2a", 0.1015, 0.5092, 0.7323], ["O", "2a", 0.1182, 0.275, 0.513], ["O", "2a", 0.344, 0.5027, 0.3283], ["O", "2a", 0.3537, 0.6064, 0.0082], ["O", "2a", 0.4085, 0.1769, 0.2686], ["O", "2a", 0.4367, 0.8218, 0.264]], "relaxed_in": "r²SCAN", "starting_structure": "a measured one from the Crystallography Open Database"}, "values": {"sites": {"Sr1": {"Vzz_1e21_V_per_m2": 5.92, "asymmetry": 0.95, "isotope": "87Sr", "quadrupole_coupling_size_MHz": 43.7, "highest_NQR_line_MHz": 6.71}, "Sr2": {"Vzz_1e21_V_per_m2": -7.0, "asymmetry": 0.69, "isotope": "87Sr", "quadrupole_coupling_size_MHz": 51.6, "highest_NQR_line_MHz": 8.26}, "Al1": {"Vzz_1e21_V_per_m2": 0.76, "asymmetry": 0.63, "Vzz_axis": "at 73° to its shortest bond (to O)", "isotope": "27Al", "quadrupole_coupling_size_MHz": 2.68, "highest_NQR_line_MHz": 0.754}, "Al2": {"Vzz_1e21_V_per_m2": -0.59, "asymmetry": 0.83, "Vzz_axis": "at 29° to its shortest bond (to O)", "isotope": "27Al", "quadrupole_coupling_size_MHz": 2.11, "highest_NQR_line_MHz": 0.573}, "Al3": {"Vzz_1e21_V_per_m2": -0.83, "asymmetry": 0.62, "Vzz_axis": "towards a neighbouring O", "isotope": "27Al", "quadrupole_coupling_size_MHz": 2.93, "highest_NQR_line_MHz": 0.827}, "Al4": {"Vzz_1e21_V_per_m2": 0.94, "asymmetry": 0.65, "Vzz_axis": "at 75° to its shortest bond (to O)", "isotope": "27Al", "quadrupole_coupling_size_MHz": 3.33, "highest_NQR_line_MHz": 0.935}, "O1": {"Vzz_1e21_V_per_m2": 2.63, "asymmetry": 0.32, "isotope": "17O", "quadrupole_coupling_size_MHz": 1.62, "highest_NQR_line_MHz": 0.478}, "O2": {"Vzz_1e21_V_per_m2": 2.73, "asymmetry": 0.23, "isotope": "17O", "quadrupole_coupling_size_MHz": 1.69, "highest_NQR_line_MHz": 0.501}, "O3": {"Vzz_1e21_V_per_m2": 2.71, "asymmetry": 0.69, "isotope": "17O", "quadrupole_coupling_size_MHz": 1.68, "highest_NQR_line_MHz": 0.468}, "O4": {"Vzz_1e21_V_per_m2": 2.5, "asymmetry": 0.28, "isotope": "17O", "quadrupole_coupling_size_MHz": 1.55, "highest_NQR_line_MHz": 0.457}, "O5": {"Vzz_1e21_V_per_m2": 2.79, "asymmetry": 0.58, "isotope": "17O", "quadrupole_coupling_size_MHz": 1.73, "highest_NQR_line_MHz": 0.49}, "O6": {"Vzz_1e21_V_per_m2": 2.66, "asymmetry": 0.32, "isotope": "17O", "quadrupole_coupling_size_MHz": 1.65, "highest_NQR_line_MHz": 0.484}, "O7": {"Vzz_1e21_V_per_m2": 2.67, "asymmetry": 0.22, "isotope": "17O", "quadrupole_coupling_size_MHz": 1.65, "highest_NQR_line_MHz": 0.491}, "O8": {"Vzz_1e21_V_per_m2": 2.23, "asymmetry": 0.7, "isotope": "17O", "quadrupole_coupling_size_MHz": 1.38, "highest_NQR_line_MHz": 0.384}}}, "ground_state": {"method": "r²SCAN", "program": "dft", "energy_above_hull_meV_per_atom": 0, "magnetic_order": "none"}, "notes_on_the_results": {"notes": ["By Löwdin's projections, Al1's p orbital along the axis of Vzz holds 0.40 electrons, and the two across it 0.41 each on average; Al3's p orbital along the axis of Vzz holds 0.42 electrons, and the two across it 0.40 each on average; Al4's p orbital along the axis of Vzz holds 0.39 electrons, and the two across it 0.42 each on average. These counts move charge from anions to cations, so they compare only between sites with like neighbours, and to about 0.03 electron. So small an imbalance says little about the gradient.", "Where the asymmetry is near 1, Vzz's sign and axis say little."]}, "run_times": {"this_property": ["r²SCAN single point with electric field gradients (28 atoms, 108 k-points): 19 s on 16 vCPUs (AMD EPYC).", "r²SCAN single point (28 atoms, 108 k-points): 37 s on 16 vCPUs (AMD EPYC).", "Together these used 15 vCPU-minutes."]}}